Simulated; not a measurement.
{"formula": "Fe(SO4)(OH)", "space_group": "C2/c", "property": "electronic permittivity and Born charges", "method": {"name": "HSE06 perturbation theory, with the ions held, on the structure from r²SCAN+U (U = 2.5 eV on Fe), in its magnetic order", "program": "dft", "known_error": "In our tests of HSE06 on 15 magnetic insulators, beside four in which it gave no value or didn't finish, the electronic permittivity was typically 6% from the measured one, and no crystal's mean error was much over 10%, except in two compounds of Eu, whose values were 20 and 51% too high, but no tested crystal was molecular or hydrogen-bonded."}, "notes": ["The indices and the reflectance, at normal incidence, hold well below the gap and above the vibrations, and the polarisability is by Clausius and Mossotti's relation. A single permittivity is a mean over directions, and the single index and the reflectance follow from the mean electronic permittivity. The principal indices are listed lowest first, and the birefringence is their spread.", "Tensors have x along a and y in the plane of a and b, and a Born tensor is that of the atom at its site's listed position, with a row for each direction of the field. An element's sites are numbered in the structure's order.", "The remaining notes are on the crystal's structure and ground state.", "In our tests on oxides, the gap in r²SCAN with a U missed measured ones by 0.5 eV on average, and was about as often too wide as too narrow.", "r²SCAN+U can choose the wrong magnetic order, or give one to a crystal that really has none."], "caution": "Some of these results are doubtful; see the notes after them.", "structure": {"cell": {"a": 7.431, "b": 7.178, "c": 7.372, "beta": 119.78}, "sites": [["Fe", "4a", 0, 0, 0], ["H", "4e", 0, 0.2289, 0.25], ["S", "4e", 0, 0.6166, 0.25], ["O", "4e", 0, 0.0938, 0.25], ["O", "8f", 0.0026, 0.2657, 0.9159], ["O", "8f", 0.1818, 0.4929, 0.3398]], "relaxed_in": "r²SCAN+U (U = 2.5 eV on Fe)", "starting_structure": "a calculated one from the Open Quantum Materials Database"}, "values": {"electronic_permittivity": 3.3, "refractive_index": 1.82, "principal_refractive_indices": [1.782, 1.788, 1.877], "birefringence": 0.095, "reflectance_below_the_gap": 0.084, "electronic_polarisability_Å3_per_formula_unit": 8.84, "electronic_permittivity_tensor": [[3.26, 0, -0.15], [0, 3.2, 0], [-0.15, 0, 3.44]], "born_charges_e": [{"site": "Fe", "mean": 4.11, "tensor": [[4.18, 0.23, -0.25], [0.77, 3.67, 0.25], [-0.27, -0.32, 4.49]]}, {"site": "H", "mean": 0.53, "tensor": [[0.41, 0, 0.02], [0, 0.81, 0], [0.01, 0, 0.37]]}, {"site": "S", "mean": 4.42, "tensor": [[4.39, 0, 0.15], [0, 4.59, 0], [0.16, 0, 4.3]]}, {"site": "O1", "mean": -1.8, "tensor": [[-1.53, 0, 0.92], [0, -1.27, 0], [0.93, 0, -2.59]]}, {"site": "O2", "mean": -1.77, "tensor": [[-1.22, -0.58, 0.46], [-0.55, -2.29, 0.9], [0.45, 1.02, -1.81]]}, {"site": "O3", "mean": -1.86, "tensor": [[-2.5, 0.68, -0.88], [0.73, -1.61, 0.39], [-0.87, 0.36, -1.47]]}]}, "measured": ["Measured on FeSO4OH (phase not stated): refractive index 1.804 (at 589 nm, middle principal value)."], "ground_state": {"method": "r²SCAN+U", "program": "dft", "energy_above_hull_meV_per_atom": 0, "magnetic_order": "antiferromagnetic"}, "notes_on_the_results": {"notes": ["The structure's stability wasn't tested in HSE06. In r²SCAN+U a vibration at Γ is imaginary, at 132i cm⁻¹."]}, "run_times": {"this_property": ["HSE06 single point (32 atoms, 16 k-points, spin-polarised): 37 s on 16 vCPUs (AMD EPYC).", "HSE06 DFPT permittivity and Born charges with their ground state (32 atoms, 16 k-points, further k-points of its own for the field's response, spin-polarised): 6.1 min on 32 vCPUs (AMD EPYC).", "Together these used 3.4 vCPU-hours."]}}